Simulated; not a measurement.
{"formula": "HfTiAl", "space_group": "P6_3/mmc", "property": "electric field gradients and quadrupole couplings", "method": {"name": "r²SCAN", "program": "dft", "known_error": "In our tests on 74 crystals, 83 quadrupole couplings of various elements lay typically 10% from the measured ones, and within 25% four times in five, though small ones can be far off."}, "notes": ["The gradients are for atoms at rest. Vzz is the tensor's principal value of largest size. A coupling is the size of eQVzz/h, for the isotope's tabulated quadrupole moment Q (Stone, IAEA, INDC(NDS)-0833, 2021).", "Spin–orbit coupling is left out, which can move the gradients at and beside Hf. In our tests it moved some heavy elements' by next to nothing, and Bi's in Bi₂Se₃ by over half."], "caution": "Some of these results are doubtful; see the notes after them.", "values": {"sites": {"Hf": {"Vzz_1e21_V_per_m2": -1.91, "asymmetry": 0.0, "isotope": "177Hf", "quadrupole_coupling_size_MHz": 155, "highest_NQR_line_MHz": 33.3}, "Ti": {"Vzz_1e21_V_per_m2": 4.17, "asymmetry": 0.0, "isotope": "49Ti", "quadrupole_coupling_size_MHz": 24.9, "highest_NQR_line_MHz": 5.34}, "Al": {"Vzz_1e21_V_per_m2": 1.21, "asymmetry": 0.0, "Vzz_axis": "along c (towards a neighbouring Ti)", "isotope": "27Al", "quadrupole_coupling_size_MHz": 4.29, "highest_NQR_line_MHz": 1.29}}}, "structure": {"cell": {"a": 4.646, "c": 5.81}, "sites": [["Hf", "2a", 0, 0, 0], ["Ti", "2c", "1/3", "2/3", 0.25], ["Al", "2d", "1/3", "2/3", 0.75]], "relaxed_in": "r²SCAN", "starting_structure": "a calculated one from the Open Quantum Materials Database"}, "ground_state": {"method": "r²SCAN", "program": "dft", "energy_above_hull_meV_per_atom": 19, "magnetic_order": "none"}, "notes_on_the_results": {"notes": ["By Löwdin's projections, Al's p orbital along the axis of Vzz holds 0.85 electrons, and the two across it 0.90 each on average. These counts move charge from anions to cations, so they compare only between sites with like neighbours, and to about 0.03 electron. In our tests an imbalance of under 0.2 electron followed the gradient poorly.", "At Hf and Ti, a coarser mesh of k-points may change the gradient by up to a quarter, or by 0.04 × 10²¹ V/m² where it is small."]}, "run_times": {"this_property": ["r²SCAN single point with electric field gradients, 2 runs (6 atoms): 19 s (2,156 k-points) and 35 s (4,200 k-points) on 4 vCPUs (AMD EPYC).", "r²SCAN single point (6 atoms, 1,089 k-points): 13 s on 4 vCPUs (AMD EPYC).", "Together these used 4.5 vCPU-minutes."]}}